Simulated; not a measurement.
{"material": "amorphous Si₅₈P₂₄Al₁₈ oxide", "family": "silicate glasses and oxynitrides", "design": {"base": "Si", "second": "Al", "second_percent": 18, "third": "P", "third_percent": 24, "fourth": null, "fourth_percent": 0, "nitrogen": 0}, "nominal_atomic_percent": {"Al": 5.94, "O": 67.0, "P": 7.92, "Si": 19.14}, "method": "One cell of this glass, which learned potentials quenched from the melt and DFT then relaxed. One cell's values scatter about the glass's. Springs kept the hot anions from pairing. So fast a quench leaves more disorder than a real glass has, and the composition may really crystallise or unmix. VASP then calculated the cells in r²SCAN+rVV10 at one k-point, without spin. A cell counts as relaxed if no force is over 0.15 eV/Å. A learned potential proposes how the ions follow a strain or a field, and directions in which it slides are pinned. That can leave one cell's modulus a fifth too high. The moduli are Voigt's averages, an upper bound. Neighbours are counted within 1.32 times the cation's usual distance to its three nearest anions, and their means are over the cations. The mean bond length averages each kind of bond's median. The formation energy is from the elements' crystals and molecules, whose runs had their own cutoff and k-meshes, with no correction. The electrons' responses are plain r²SCAN's. The spectrum is of independent electrons on a finer mesh, with the empty bands raised by HSE06's shift. Tauc's line is fitted where α is 30,000 to 200,000 per cm, and no gap is given where it ends well below the cells' lowest transitions. The index is at 633 nm, from ε∞ in a finite field, with that spectrum's dispersion.", "check_against_measurements": {"summary": "Against measurements on dense films and bulk glasses of oxides and oxynitrides, this method's mean error, and its root-mean-square error in a change, were: density 1% low and 5% (45 cases); Young's modulus 18% low and 21% (29 cases); index 1% high and 3% (34 cases); dielectric constant κ 3% low and 37% (76 cases); Tauc gap 13% low and 23% (31 cases, and 1 with no value). Over amorphous materials of all sorts, they were 1% high and 2% for 50 bond lengths, and 1% high and 13% for 53 coordination numbers. No formation energy or thermal conductivity was compared.", "properties": {"density": {"bar": "met", "least_change_taken_as_resolved": "12%"}, "Young's modulus": {"bar": "missed, with an error in a change of 21% (23% among films), against a bar of 11% and 64% for predicting no change", "least_change_taken_as_resolved": "26%"}, "refractive index": {"bar": "missed, with an error in a change of 4.1% among films, against a bar of 3.5% and 19% for predicting no change", "least_change_taken_as_resolved": "7%"}, "dielectric constant κ": {"bar": "missed, with an error in a change of 37% (45% among films), against a bar of 15% and 90% for predicting no change", "least_change_taken_as_resolved": "45%"}, "Tauc gap": {"bar": "missed, with an error in a change of 23%, against a bar of 9% and 39% for predicting no change", "least_change_taken_as_resolved": "26%"}, "mean bond length": {"bar": "missed, with an error in a change of 2.7% among films, against a bar of 2% and 22% for predicting no change", "least_change_taken_as_resolved": "4%"}, "mean coordination number": {"bar": "missed, with an error in a change of 13% (15% among films), against a bar of 10% and 69% for predicting no change", "least_change_taken_as_resolved": "17%"}}}, "atoms_in_the_cell": {"Al": 6, "O": 67, "P": 8, "Si": 19}, "density_g_per_cm3": 2.38, "youngs_modulus_gpa": 63.83, "mean_coordination": 4.03, "mean_bond_length_angstrom": 1.624, "formation_energy_ev_per_atom": -2.836, "static_dielectric_constant": 4.245, "refractive_index": 1.496, "tauc_gap_ev": 7.599, "bulk_modulus_gpa": 34.46, "shear_modulus_gpa": 26.791, "electronic_dielectric_constant": 2.213, "hse06_gap_between_levels_at_gamma_ev": 6.163, "failures": [], "structure_from_the_learned_potential": {"cubic_cell_side_angstrom": 11.197, "positions_angstrom": {"Al": [[0.252, 7.89, 6.853], [10.829, 2.513, 4.551], [1.282, 2.585, 10.26], [9.556, 10.536, 2.06], [3.628, 5.465, 6.284], [9.094, 6.122, 2.337]], "O": [[5.727, 8.571, 5.9], [10.753, 6.465, 5.83], [9.549, 0.836, 1.252], [5.671, 10.862, 5.071], [9.001, 2.124, 10.101], [10.971, 9.902, 9.455], [10.739, 3.127, 2.945], [0.866, 5.739, 3.802], [1.89, 10.621, 8.217], [2.66, 10.036, 5.93], [1.898, 8.195, 7.408], [5.044, 2.118, 7.909], [1.883, 10.462, 3.445], [6.507, 8.451, 11.152], [4.166, 5.214, 4.683], [1.121, 7.588, 1.755], [6.687, 3.933, 6.83], [9.382, 1.893, 5.237], [11.09, 9.226, 5.84], [2.754, 2.408, 8.94], [9.875, 7.695, 2.172], [1.97, 7.976, 4.244], [7.095, 1.497, 0.574], [0.048, 3.04, 0.477], [9.688, 10.232, 3.744], [10.397, 5.179, 1.604], [5.535, 5.184, 2.411], [1.016, 1.49, 4.559], [9.0, 3.896, 8.142], [1.834, 5.762, 6.14], [7.173, 10.397, 10.154], [5.54, 2.261, 5.308], [8.828, 8.182, 5.349], [2.506, 3.278, 0.126], [3.137, 6.231, 2.527], [6.926, 5.392, 8.912], [2.049, 9.564, 10.528], [3.467, 3.617, 2.639], [1.044, 0.748, 10.192], [8.717, 8.398, 9.571], [8.891, 3.303, 1.282], [8.919, 10.644, 6.235], [6.317, 8.3, 8.415], [10.716, 7.487, 8.337], [8.046, 9.874, 1.354], [7.384, 1.366, 6.981], [4.048, 9.313, 7.847], [8.262, 5.993, 6.684], [6.58, 4.112, 0.083], [4.195, 9.18, 4.002], [3.599, 1.003, 4.157], [4.464, 1.818, 0.946], [2.102, 1.501, 2.073], [4.432, 6.722, 7.195], [9.867, 1.411, 7.77], [3.588, 3.977, 7.161], [10.814, 7.703, 10.994], [0.131, 3.165, 9.083], [5.65, 10.645, 1.019], [5.402, 6.118, 11.011], [6.662, 8.997, 3.587], [0.082, 4.021, 5.467], [8.895, 5.818, 4.048], [4.626, 4.064, 9.398], [10.951, 9.7, 1.295], [6.007, 1.193, 2.973], [7.683, 6.198, 1.398]], "P": [[3.919, 3.12, 8.372], [0.636, 5.388, 5.301], [10.41, 3.645, 1.552], [6.862, 9.897, 0.449], [5.658, 9.377, 4.562], [10.976, 8.196, 1.261], [1.217, 10.512, 9.791], [2.59, 9.533, 7.391]], "Si": [[5.865, 4.89, 10.029], [4.099, 5.026, 3.105], [10.332, 8.386, 9.571], [7.185, 8.789, 9.645], [5.124, 8.132, 7.344], [9.014, 6.601, 5.406], [8.922, 1.044, 6.514], [9.645, 9.618, 5.212], [3.103, 2.606, 1.408], [5.794, 1.093, 1.383], [7.775, 4.79, 7.662], [2.633, 9.438, 4.39], [1.802, 6.889, 3.052], [6.203, 2.406, 6.759], [5.175, 1.058, 4.339], [6.338, 5.46, 1.051], [2.085, 0.897, 3.559], [9.853, 2.66, 8.818], [8.663, 1.894, 0.456]]}}, "structure_relaxed_by_dft": {"cubic_cell_side_angstrom": 11.203, "positions_angstrom": {"Al": [[0.248, 7.887, 6.856], [10.844, 2.517, 4.557], [1.288, 2.576, 10.257], [9.55, 10.535, 2.064], [3.624, 5.469, 6.284], [9.105, 6.117, 2.334]], "O": [[5.726, 8.596, 5.914], [10.76, 6.466, 5.823], [9.549, 0.827, 1.247], [5.679, 10.874, 5.068], [9.0, 2.133, 10.105], [11.0, 9.9, 9.475], [10.745, 3.116, 2.945], [0.863, 5.754, 3.796], [1.893, 10.613, 8.225], [2.665, 10.038, 5.938], [1.892, 8.196, 7.404], [5.046, 2.134, 7.918], [1.886, 10.46, 3.444], [6.507, 8.457, 11.18], [4.157, 5.217, 4.68], [1.115, 7.607, 1.765], [6.684, 3.942, 6.835], [9.393, 1.899, 5.24], [11.101, 9.223, 5.837], [2.765, 2.423, 8.953], [9.881, 7.685, 2.164], [1.994, 7.971, 4.251], [7.097, 1.494, 0.576], [0.041, 3.033, 0.483], [9.689, 10.237, 3.745], [10.404, 5.162, 1.613], [5.535, 5.168, 2.404], [1.024, 1.493, 4.561], [8.999, 3.896, 8.143], [1.836, 5.765, 6.124], [7.152, 10.405, 10.17], [5.526, 2.267, 5.314], [8.835, 8.186, 5.351], [2.494, 3.286, 0.13], [3.136, 6.223, 2.509], [6.934, 5.404, 8.915], [2.079, 9.602, 10.552], [3.46, 3.612, 2.646], [1.045, 0.751, 10.187], [8.723, 8.421, 9.599], [8.897, 3.291, 1.295], [8.922, 10.651, 6.237], [6.321, 8.294, 8.434], [10.713, 7.49, 8.339], [8.037, 9.891, 1.358], [7.386, 1.374, 6.975], [4.044, 9.309, 7.857], [8.275, 5.993, 6.683], [6.576, 4.099, 0.071], [4.21, 9.195, 4.012], [3.605, 0.992, 4.14], [4.461, 1.823, 0.95], [2.098, 1.496, 2.068], [4.438, 6.723, 7.186], [9.865, 1.41, 7.779], [3.584, 3.982, 7.162], [10.824, 7.707, 11.007], [0.129, 3.169, 9.097], [5.645, 10.653, 1.032], [5.414, 6.124, 11.017], [6.674, 9.003, 3.602], [0.087, 4.033, 5.446], [8.912, 5.816, 4.042], [4.626, 4.086, 9.386], [10.944, 9.702, 1.299], [6.015, 1.205, 2.974], [7.695, 6.179, 1.392]], "P": [[3.919, 3.135, 8.373], [0.636, 5.399, 5.291], [10.415, 3.631, 1.56], [6.854, 9.906, 0.461], [5.669, 9.388, 4.573], [10.978, 8.2, 1.264], [1.234, 10.522, 9.801], [2.59, 9.528, 7.394]], "Si": [[5.867, 4.898, 10.027], [4.096, 5.025, 3.102], [10.34, 8.389, 9.581], [7.185, 8.792, 9.666], [5.129, 8.136, 7.354], [9.018, 6.606, 5.402], [8.926, 1.044, 6.516], [9.653, 9.624, 5.215], [3.095, 2.607, 1.41], [5.793, 1.097, 1.384], [7.779, 4.799, 7.662], [2.644, 9.441, 4.394], [1.811, 6.897, 3.048], [6.201, 2.413, 6.76], [5.178, 1.061, 4.339], [6.343, 5.448, 1.046], [2.084, 0.888, 3.556], [9.857, 2.664, 8.821], [8.667, 1.89, 0.452]]}}, "run_times": ["melt and quench on the learned potential PET-MAD-S 1.6 (with VASP's single points, to correct its pressure), 5 runs (100 atoms): 3,708 to 9,952 s each on 4 vCPUs (AMD EPYC, Intel Xeon).", "r²SCAN+rVV10 relaxation in VASP, 6 runs (100 to 103 atoms): 297 to 708 s each on 16 vCPUs (AMD EPYC, Intel Xeon).", "r²SCAN response to a field in VASP, 3 runs (100 to 103 atoms): 1,245 to 1,354 s each on 16 vCPUs (AMD EPYC).", "r²SCAN response to a field in VASP (again, by damped steps, as the Born charges had missed their sum rule) (100 atoms): 2,671 s on 16 vCPUs (AMD EPYC).", "r²SCAN+rVV10 force constants in VASP, 3 runs (100 to 103 atoms): 683 to 1,455 s each on 16 vCPUs (AMD EPYC).", "r²SCAN+rVV10 elastic constants in VASP, 5 runs (100 to 103 atoms): 443 to 1,211 s each on 16 vCPUs (AMD EPYC, Intel Xeon).", "HSE06 levels in VASP, 3 runs (100 to 103 atoms): 135 to 174 s each on 16 vCPUs (AMD EPYC, Intel Xeon).", "r²SCAN optical spectrum in VASP, 3 runs (100 to 103 atoms): 689 to 853 s each on 16 vCPUs (AMD EPYC).", "melt and quench on the learned potential PET-MAD-S 1.6 (103 atoms): 7,393 s on 4 vCPUs (AMD EPYC)."]}